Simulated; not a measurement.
{"formula": "Zr6RuCu5", "space_group": "Cmmm", "property": "electric field gradients and quadrupole couplings", "method": {"name": "r²SCAN", "program": "dft", "known_error": "In our tests on 74 crystals, none a known magnet or with a U, 83 quadrupole couplings lay typically 10% from the measured ones, but small ones can be far off, and in four salts with nearly degenerate d orbitals Fe's Mössbauer splittings were mostly 1.6 to 3 times too large."}, "notes": ["The gradients are for atoms at rest. Vzz is the tensor's principal value of largest size. A coupling is the size of eQVzz/h, for the isotope's tabulated quadrupole moment Q (Stone, IAEA, INDC(NDS)-0833, 2021). A site's number counts its element's sites in the structure's order.", "The gradients are those of the magnetic state, whose order, uneven filling of the orbitals or slight distortion can give a site a gradient or an asymmetry that the structure's symmetry forbids. Where it makes a site's atoms differ, the largest is given. An NQR line leaves out the hyperfine field of that order, which would split it."], "caution": "Some of these results are doubtful; see the notes after them.", "values": {"sites": {"Zr1": {"Vzz_1e21_V_per_m2": 2.42, "asymmetry": 0.72, "isotope": "91Zr", "quadrupole_coupling_size_MHz": 10.3, "highest_NQR_line_MHz": 2.85}, "Zr2": {"Vzz_1e21_V_per_m2": -1.13, "asymmetry": 0.88, "isotope": "91Zr", "quadrupole_coupling_size_MHz": 4.81, "highest_NQR_line_MHz": 1.3}, "Ru": {"Vzz_1e21_V_per_m2": -0.55, "asymmetry": 0.23, "isotope": "101Ru", "quadrupole_coupling_size_MHz": 6.07, "highest_NQR_line_MHz": 1.8}, "Cu1": {"Vzz_1e21_V_per_m2": 1.11, "asymmetry": 0.07, "Vzz_axis": "along c", "isotope": "63Cu", "quadrupole_coupling_size_MHz": 5.93, "highest_NQR_line_MHz": 2.97}, "Cu2": {"Vzz_1e21_V_per_m2": -0.26, "asymmetry": 0.12, "Vzz_axis": "along c", "isotope": "63Cu", "quadrupole_coupling_size_MHz": 1.4, "highest_NQR_line_MHz": 0.7}, "Cu3": {"Vzz_1e21_V_per_m2": -0.18, "asymmetry": 0.29, "Vzz_axis": "along a", "isotope": "63Cu", "quadrupole_coupling_size_MHz": 0.955, "highest_NQR_line_MHz": 0.484}}}, "structure": {"cell": {"a": 4.607, "b": 13.782, "c": 6.549}, "sites": [["Zr", "4k", 0, 0, 0.2477], ["Zr", "8n", 0, 0.3342, 0.2495], ["Ru", "2b", 0.5, 0, 0], ["Cu", "2c", 0.5, 0, 0.5], ["Cu", "4i", 0, 0.1694, 0], ["Cu", "4j", 0, 0.1633, 0.5]], "relaxed_in": "r²SCAN", "starting_structure": "a calculated one from the Alexandria database"}, "ground_state": {"method": "r²SCAN", "program": "dft", "energy_above_hull_meV_per_atom": 51, "magnetic_order": "ferrimagnetic", "kind_of_order_is_decided_in_this_method": false}, "notes_on_the_results": {"notes": ["At Cu2, a coarser mesh of k-points changes the gradient by 5%.", "At Cu3, a coarser mesh of k-points changes the gradient by 16%.", "By Löwdin's projections, Cu1's d orbitals hold 9.66 electrons, and dxy + dx²−y² − (dxz + dyz)/2 − dz² is 0.00, with z along the axis of Vzz; Cu2's d orbitals hold 9.66 electrons, and dxy + dx²−y² − (dxz + dyz)/2 − dz² is +0.01, with z along the axis of Vzz; Cu3's d orbitals hold 9.65 electrons, and dxy + dx²−y² − (dxz + dyz)/2 − dz² is 0.00, with z along the axis of Vzz. These counts move charge from anions to cations, so they compare only between sites with like neighbours, and to about 0.03 electron. A positive imbalance makes Vzz more positive, but uneven p orbitals, which aren't counted, often outweigh it.", "At Zr1, Zr2 and Ru, a coarser mesh of k-points may change the gradient by up to a quarter, or by 0.04 × 10²¹ V/m² where it is small.", "Where the asymmetry is near 1, Vzz's sign and axis say little.", "The remaining notes are on the crystal's structure and ground state.", "The magnetic order is undecided, since the lowest states are too close to rank with confidence. DFT often gives a metal weak moments that the real one lacks, so this one's may not be real."]}, "run_times": {"this_property": ["r²SCAN single point with electric field gradients, 2 runs (12 atoms, spin-polarised): 77 s (432 k-points) and 1.7 min (900 k-points) on 16 vCPUs (Intel Xeon).", "r²SCAN single point (12 atoms, 432 k-points, spin-polarised): 43 s on 16 vCPUs (AMD EPYC).", "Together these used 59 vCPU-minutes."]}}